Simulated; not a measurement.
{"formula": "HoVO4", "space_group": "I4_1/a", "property": "elastic stiffness", "method": {"name": "r²SCAN, from the stresses under strains of about 1% with the atoms relaxed, at 0 K", "program": "our DFT code", "known_error": "In our tests of r²SCAN on semiconductors and insulators without moments, the bulk modulus was typically 6% from the measured one (167 crystals), and the shear modulus 4%, mostly too high (57)."}, "notes": ["The constants are the independent ones, in Voigt's notation, with x along a and y in the plane of a and b.", "The first three moduli are a polycrystal's, as Hill's means of Reuss's and Voigt's bounds, and they give the sound speeds and the Debye temperature. The hydrostatic bulk modulus is a single crystal's, in the limit of zero pressure. The minimum conductivity is Cahill's estimate of what vibrations alone would carry in the same solid fully disordered, at high temperature, and isn't the crystal's.", "An elastically stable crystal can still have unstable vibrations.", "With 4f held in the core, any softening from those electrons' order or their response to a strain is left out. In our tests on 19 such crystals of trivalent lanthanides, eight of them elements, the bulk modulus was typically 4% from the measured one.", "The remaining notes are on the crystal's structure and ground state.", "A real form can lie above another if it is made at high pressure or temperature. DFT can also misrank two forms, as r²SCAN puts rutile above anatase, and hcp Co above bcc.", "Ho is calculated as trivalent, with its 4f electrons held in the core, so their moment and levels are left out. Its PAW file is pslibrary's, regenerated with an added f projector that was set by agreement with VASP.", "The gap in r²SCAN is usually too narrow, but the 4f levels that are left out, above all Pr's and Tb's, can really lie inside a wide gap, and make the real one narrower still."], "structure": {"origin_choice": 2, "cell": {"a": 5.004, "c": 11.116}, "sites": [["Ho", "4a", 0, 0.25, 0.125], ["V", "4b", 0, 0.25, 0.625], ["O", "16f", 0.1465, 0.0045, 0.2942]], "relaxed_in": "r²SCAN", "starting_structure": "a calculated one from the Materials Project"}, "values": {"bulk_modulus_GPa": 164, "shear_modulus_GPa": 67.2, "young_modulus_GPa": 177, "poisson_ratio": 0.32, "elastically_stable": true, "elastic_constants_GPa": {"C11": 272, "C12": 134, "C13": 108, "C33": 236, "C44": 63.8, "C66": 78.8, "C16": 29.4}, "density_g_per_cm3": 6.68, "hydrostatic_bulk_modulus_GPa": 163, "bulk_modulus_bounds_GPa": [163, 165], "shear_modulus_bounds_GPa": [64.6, 69.9], "universal_anisotropy_index": 0.42, "bulk_over_shear_modulus": 2.43, "young_moduli_along_x_y_z_GPa": [168, 168, 178], "linear_compressibilities_along_x_y_z_per_TPa": [1.76, 1.76, 2.62], "longitudinal_sound_speed_km_per_s": 6.16, "transverse_sound_speed_km_per_s": 3.17, "mean_sound_speed_km_per_s": 3.55, "debye_temperature_K": 467, "minimum_lattice_thermal_conductivity_W_per_m_K": 1.4}, "measured": ["The measured bulk modulus is 160 GPa, at room temperature, by x-ray diffraction under pressure (quoted by Errandonea and Garg, arXiv:1805.12418, 2018).", "A bulk modulus that is fitted to volumes under pressure depends on how fast the fit lets it rise with pressure, and can be off by several per cent. At room temperature it also tends to lie below its value at 0 K.", "Measured: bulk modulus 160 GPa (powder, high-pressure XRD in argon)."], "ground_state": {"method": "r²SCAN", "program": "our DFT code", "energy_above_hull_meV_per_atom": 22, "magnetic_order_without_4f_moments": "none"}, "notes_on_the_results": {"notes": ["The remaining notes are on the crystal's structure and ground state.", "The crystal lies 22 meV per atom above another structure of this formula, a measured one (COD 1526061) in space group I4_1/amd."]}, "run_times": {"this_property": ["Our DFT code, r²SCAN relaxation in a fixed cell for the elastic constants, 5 runs (12 atoms, 128 k-points): from 11 s (1 step) to 51 s (5 steps) on 4 vCPUs (Intel Xeon), summing to 2.2 min."]}}